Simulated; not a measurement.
{"formula": "Zn2(AsO4)(OH)", "space_group": "P-1", "property": "phonon spectrum", "method": {"name": "harmonic phonons by finite displacements in r²SCAN", "program": "The DFT code for the forces and phonopy 4.13 for the interpolation, with our own scripts for the force constants and sums", "known_error": "In our tests of r²SCAN on insulators without moments, the highest optical frequency at Γ, without any longitudinal shift, was typically 1.3% from the measured one (91 crystals) and the entropy at 298 K 1.2% (62), with nine in ten within about 6 and 4%, but one soft polar mode was 30% too low."}, "notes": ["The force constants are from frozen waves at 8 distinct wavevectors, on a superlattice that is at least 11 Å across.", "The LO–TO splitting is from Born charges and ε∞ found by perturbation theory with r²SCAN.", "The optical frequencies at Γ are without the shift of the longitudinal modes.", "The sums over the modes are given whether or not the crystal survives to each temperature, and leave out anharmonicity and thermal expansion.", "An instability between the calculated wavevectors could be missed, as could a weak one to a uniform strain.", "The Debye temperature is that of a Debye spectrum with the same mean frequency, and can lie far from the usual one, which rests on the sound waves.", "The dispersion's lines are in the reciprocal axes of the conventional cell, and run from Γ up to the wave that doubles the primitive cell. A point with * is interpolated, which is least sure for the lowest branches, and can make a real mode imaginary. At ζ = 0 the longitudinal modes have their shift for that direction.", "Wavevectors q are in the reciprocal axes of the conventional cell.", "The remaining notes are on the crystal's structure and ground state.", "The gap in r²SCAN is typically 20 to 30% too narrow, by our tests."], "structure": {"cell": {"a": 5.623, "b": 5.815, "c": 6.728, "alpha": 76.57, "beta": 75.97, "gamma": 87.93}, "sites": [["Zn", "2i", 0.0217, 0.2339, 0.3127], ["Zn", "2i", 0.3929, 0.7499, 0.9996], ["H", "2i", 0.4261, 0.4046, 0.3121], ["As", "2i", 0.1687, 0.2539, 0.7748], ["O", "2i", 0.045, 0.7523, 0.996], ["O", "2i", 0.0553, 0.1115, 0.6242], ["O", "2i", 0.2384, 0.5349, 0.6414], ["O", "2i", 0.3526, 0.3906, 0.1983], ["O", "2i", 0.4231, 0.1171, 0.8332]], "relaxed_in": "r²SCAN", "starting_structure": "a measured one from the Crystallography Open Database"}, "values": {"has_imaginary_modes": false, "highest_frequency_cm-1": 3604, "optical_frequencies_at_gamma_cm-1": [85, 87, 98, 116, 120, 127, 137, 145, 163, 170, 172, 176, 187, 201, 230, 230, 238, 266, 277, 283, 288, 304, 310, 314, 361, 372, 384, 413, 426, 442, 464, 467, 479, 483, 495, 510, 510, 773, 779, 780, 790, 805, 812, 828, 840, 860, 870, 922, 955, 3592, 3601], "highest_longitudinal_frequency_at_gamma_cm-1": 3603, "frequencies_at_zone_boundary_cm-1": {"q = (0, 0, 1/2)": [38, 54, 79, 85, 95, 102, 105, 128, 132, 135, 144, 166, 167, 180, 188, 192, 211, 218, 222, 241, 261, 275, 287, 288, 296, 305, 322, 360, 380, 386, 420, 436, 452, 459, 473, 482, 498, 499, 513, 518, 775, 781, 784, 799, 819, 821, 832, 839, 867, 883, 934, 947, 3597, 3600], "q = (1/2, 0, 1/2)": [46, 71, 81, 89, 91, 104, 105, 135, 141, 149, 153, 154, 172, 172, 181, 192, 205, 210, 226, 244, 248, 258, 271, 280, 316, 321, 330, 372, 380, 382, 425, 429, 436, 456, 466, 473, 492, 502, 522, 524, 778, 780, 784, 799, 812, 813, 836, 844, 860, 895, 935, 955, 3598, 3604], "q = (1/2, 0, 0)": [56, 64, 76, 78, 99, 104, 115, 125, 135, 135, 151, 164, 165, 171, 185, 190, 200, 219, 227, 241, 257, 266, 269, 273, 317, 321, 332, 369, 376, 385, 411, 425, 431, 464, 479, 481, 498, 498, 502, 533, 775, 784, 786, 799, 814, 822, 842, 855, 855, 876, 921, 976, 3596, 3604], "q = (1/2, 1/2, 1/2)": [60, 72, 98, 103, 110, 112, 117, 119, 140, 141, 147, 152, 165, 170, 184, 196, 198, 217, 240, 247, 255, 267, 275, 282, 300, 326, 344, 354, 370, 375, 417, 434, 442, 445, 453, 484, 506, 510, 511, 526, 768, 777, 788, 795, 797, 817, 836, 853, 881, 883, 945, 948, 3597, 3603], "q = (0, 1/2, 0)": [62, 63, 78, 96, 100, 111, 119, 128, 129, 144, 150, 164, 169, 171, 186, 194, 205, 208, 239, 242, 264, 273, 278, 298, 306, 309, 344, 366, 369, 388, 406, 436, 443, 455, 464, 487, 491, 495, 514, 528, 770, 781, 789, 792, 806, 815, 832, 844, 864, 911, 920, 959, 3592, 3601], "q = (0, 1/2, 1/2)": [70, 76, 81, 92, 112, 118, 120, 123, 128, 133, 142, 145, 160, 173, 181, 191, 218, 219, 230, 246, 266, 278, 284, 284, 301, 304, 340, 364, 370, 399, 414, 437, 440, 462, 463, 471, 494, 506, 508, 522, 766, 776, 789, 798, 808, 808, 831, 853, 860, 917, 933, 941, 3595, 3601], "q = (1/2, 1/2, 0)": [71, 73, 91, 95, 102, 103, 109, 120, 130, 143, 145, 155, 179, 182, 189, 193, 209, 211, 242, 244, 257, 269, 277, 279, 305, 322, 337, 354, 367, 370, 407, 418, 448, 450, 473, 494, 499, 502, 516, 521, 774, 775, 793, 797, 807, 811, 833, 851, 878, 883, 929, 965, 3594, 3604]}, "dispersion_cm-1": {"(ζ, 0, 0)": {"ζ = 0": [0, 0, 0, 87, 88, 98, 116, 120, 127, 137, 145, 163, 170, 172, 181, 187, 207, 230, 238, 238, 269, 277, 283, 289, 306, 310, 314, 361, 372, 384, 413, 436, 458, 464, 470, 483, 485, 495, 510, 534, 777, 780, 786, 805, 811, 828, 840, 850, 861, 870, 922, 977, 3595, 3601], "ζ = 1/4*": [34, 39, 68, 83, 92, 99, 109, 125, 130, 140, 147, 161, 168, 176, 180, 185, 208, 223, 228, 245, 257, 271, 279, 284, 305, 315, 329, 365, 373, 385, 411, 431, 445, 463, 474, 482, 491, 498, 507, 533, 776, 782, 786, 803, 811, 827, 840, 853, 858, 873, 922, 977, 3596, 3603], "ζ = 1/2": [56, 64, 76, 78, 99, 104, 115, 125, 135, 135, 151, 164, 165, 171, 185, 190, 200, 219, 227, 241, 257, 266, 269, 273, 317, 321, 332, 369, 376, 385, 411, 425, 431, 464, 479, 481, 498, 498, 502, 533, 775, 784, 786, 799, 814, 822, 842, 855, 855, 876, 921, 976, 3596, 3604]}, "(0, ζ, 0)": {"ζ = 0": [0, 0, 0, 86, 87, 98, 116, 120, 128, 137, 148, 164, 170, 172, 184, 187, 224, 230, 230, 238, 267, 277, 283, 290, 307, 310, 355, 361, 375, 384, 413, 427, 442, 464, 470, 483, 495, 499, 510, 528, 774, 780, 785, 798, 805, 813, 828, 840, 870, 905, 922, 961, 3593, 3601], "ζ = 1/4*": [33, 44, 73, 88, 99, 104, 112, 114, 126, 145, 152, 159, 166, 177, 185, 191, 216, 220, 233, 239, 266, 272, 285, 297, 304, 308, 349, 363, 375, 386, 407, 430, 445, 459, 469, 483, 491, 499, 512, 528, 772, 781, 786, 796, 805, 814, 831, 841, 867, 908, 921, 960, 3592, 3601], "ζ = 1/2": [62, 63, 78, 96, 100, 111, 119, 128, 129, 144, 150, 164, 169, 171, 186, 194, 205, 208, 239, 242, 264, 273, 278, 298, 306, 309, 344, 366, 369, 388, 406, 436, 443, 455, 464, 487, 491, 495, 514, 528, 770, 781, 789, 792, 806, 815, 832, 844, 864, 911, 920, 959, 3592, 3601]}, "(0, 0, ζ)": {"ζ = 0": [0, 0, 0, 85, 87, 98, 116, 120, 128, 137, 156, 170, 172, 176, 187, 193, 207, 230, 233, 238, 268, 277, 283, 289, 305, 310, 317, 361, 383, 384, 413, 431, 447, 464, 475, 483, 495, 510, 510, 514, 775, 779, 780, 805, 812, 828, 837, 840, 870, 872, 922, 961, 3596, 3601], "ζ = 1/4*": [27, 37, 61, 80, 93, 100, 108, 122, 129, 136, 154, 169, 173, 178, 182, 197, 206, 225, 227, 240, 265, 277, 281, 292, 299, 308, 320, 361, 380, 386, 416, 435, 449, 463, 471, 482, 495, 506, 512, 516, 775, 780, 782, 801, 815, 826, 833, 842, 866, 879, 926, 956, 3596, 3600], "ζ = 1/2": [38, 54, 79, 85, 95, 102, 105, 128, 132, 135, 144, 166, 167, 180, 188, 192, 211, 218, 222, 241, 261, 275, 287, 288, 296, 305, 322, 360, 380, 386, 420, 436, 452, 459, 473, 482, 498, 499, 513, 518, 775, 781, 784, 799, 819, 821, 832, 839, 867, 883, 934, 947, 3597, 3600]}}, "density_of_states": {"bin_width_cm-1": 200, "percent_of_modes": [30, 26, 19, 7, 15, 0, 0, 0, 0, 0, 0, 0, 0, 0, 0, 0, 0, 2, 2]}, "mean_frequency_cm-1": 521, "mean_frequency_by_element_cm-1": {"Zn": 173, "H": 1695, "As": 331, "O": 462}, "debye_temperature_of_the_mean_frequency_K": 999, "widest_gap_cm-1": 2611, "branch_groups": [{"branches": 40, "range_cm-1": [0, 543], "kinetic_energy_percent": {"O": 57, "Zn": 30, "As": 12}}, {"branches": 12, "range_cm-1": [766, 981], "kinetic_energy_percent": {"O": 60, "H": 31}}, {"branches": 2, "range_cm-1": [3592, 3604], "kinetic_energy_percent": {"H": 94}}], "zero_point_energy_meV_per_atom": 96.8, "vibrational_free_energy_meV_per_atom": {"50 K": 97, "100 K": 95, "200 K": 86, "298 K": 70, "600 K": -13, "1000 K": -173}, "vibrational_entropy_J_per_K_mol_atoms": {"50 K": 1.5, "100 K": 5.2, "200 K": 12.6, "298 K": 18.8, "600 K": 32.6, "1000 K": 44.1}, "isochoric_heat_capacity_J_per_K_mol_atoms": {"50 K": 3.2, "100 K": 7.7, "200 K": 13.8, "298 K": 17.3, "600 K": 21.7, "1000 K": 23.2}, "isochoric_specific_heat_at_298_K_J_per_g_K": 0.544, "mean_on_site_force_constant_N_per_m": {"Zn": 160, "H": 270, "As": 786, "O": 292}, "rms_displacement_along_one_axis_at_298_K_Å": {"Zn": 0.098, "H": 0.165, "As": 0.077, "O": 0.1}, "rms_displacement_along_one_axis_at_0_K_Å": {"Zn": 0.045, "H": 0.133, "As": 0.036, "O": 0.059}, "rms_displacement_by_axis_at_298_K_Å": {"Zn": {"a": 0.092, "b": 0.091, "c": 0.11}, "H": {"a": 0.171, "b": 0.174, "c": 0.131}, "As": {"a": 0.079, "b": 0.072, "c": 0.075}, "O": {"a": 0.103, "b": 0.094, "c": 0.101}}}, "measured": ["Measured on Zn2AsHO5 (Pnnm): highest zone-centre phonon 3540 cm⁻¹ (powder, FTIR transmission)."], "ground_state": {"method": "r²SCAN", "program": "dft", "energy_above_hull_meV_per_atom": 0, "magnetic_order": "none"}, "notes_on_the_results": {"notes": ["The zone's boundary is listed only where a wave doubles the cell. The softest mode there has 53% of its kinetic energy on Zn, 26% on O and 21% on As. H moves furthest."]}, "run_times": {"this_property": ["r²SCAN single point, 244 runs: from 7 s (18 atoms, 96 k-points) to 28 s (36 atoms, 48 k-points) on 16 vCPUs (AMD EPYC), summing to 63 min.", "r²SCAN DFPT permittivity and Born charges with their ground state (18 atoms, 48 k-points, further k-points of its own for the field's response): 24 s on 16 vCPUs (AMD EPYC).", "phonopy, phonon spectrum and thermal properties from given force constants (18 atoms): 8 s on 4 vCPUs (AMD EPYC).", "phonopy, phonon density of states from given force constants (18 atoms): 4 s on 4 vCPUs (AMD EPYC).", "phonopy, phonon dispersion from given force constants (18 atoms): 2 s on 4 vCPUs (AMD EPYC).", "Together these used 17 vCPU-hours."]}}